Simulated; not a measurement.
{"formula": "GdPdPtIn", "space_group": "P6_3mc", "property": "orbital make-up of the electronic states", "method": {"name": "r²SCAN, with Löwdin's projections of the states", "program": "our DFT code", "known_error": "In our tests on 61 crystals, our DFT code and VASP agreed within 0.05 eV on a centre and 1 point on a share nine times in ten, but another choice of orbitals often changes a share by 10 to 60% of itself, and typically moves a centre by 0.1 eV, or by 0.3 for an early metal's d and 0.7 for a metal's p."}, "notes": ["Our DFT code projects the states on free atoms' orbitals, made orthogonal by Löwdin's method, and our own script averages over energy, so counts and shares are approximate.", "A shell's centre is the mean energy of the middle 80% of its filled states, over all its element's atoms, and its marks are the means around their 10% and 90% points. Its count includes its share of the bonds, so a formally empty shell has one too.", "r²SCAN puts Gd's filled 4f states about 3 eV too high, and its empty ones too low.", "Energies are from the Fermi level, and states are counted down to −12 eV, or −17 for Gd 5d, In 5s and In 5p. A shell may have gaps between its marks, so its centre is a mean and needn't be a level. Weight in a distant band can pull a mark far out, and the centre too.", "Densities of states are of both spins, and are converged to about 5%, except beside narrow peaks and in dips. Those at the Fermi level are averaged over about 0.1 eV, so beside a steep edge they take in its tail.", "The rest of the states lies in shells that aren't named, such as most elements' outer s, or in no orbital, as between the atoms. Most metals' empty p shells aren't projected on, so their neighbours' counts and shares take in part of that weight.", "The d shell of Gd is wide enough to take in part of the neighbours' states, so its weight in the filled states and at the Fermi level can be too high.", "These states are calculated without spin–orbit coupling, which would split Gd 4f, In 5p and Pt 5d.", "The remaining notes are on the crystal's structure and ground state.", "r²SCAN can choose the wrong magnetic order in a metal."], "caution": "The crystal's structure or ground state is in some doubt; see the notes after the results.", "values": {"filled_shells": {"Gd 5d": {"electrons_per_atom": 2.0, "centre_eV": -2.75, "lower_mark_eV": -5.9, "upper_mark_eV": -0.4}, "Gd 4f": {"electrons_per_atom": 7.1, "centre_eV": -5.3, "lower_mark_eV": -5.4, "upper_mark_eV": -5.2}, "Pd 4d": {"electrons_per_atom": 9.3, "centre_eV": -3.12, "lower_mark_eV": -4.5, "upper_mark_eV": -1.9}, "Pt 5d": {"electrons_per_atom": 9.0, "centre_eV": -3.29, "lower_mark_eV": -4.6, "upper_mark_eV": -1.9}, "In 5s": {"electrons_per_atom": 1.2, "centre_eV": -6.12, "lower_mark_eV": -7.8, "upper_mark_eV": -1.4}, "In 5p": {"electrons_per_atom": 2.1, "centre_eV": -3.12, "lower_mark_eV": -5.5, "upper_mark_eV": -0.4}}, "states_at_the_fermi_level_per_eV_per_atom": 0.52, "mean_states_per_eV_per_atom_in_ranges_from_the_fermi_level": {"−1.5 to 0 eV": 0.43, "−0.3 to 0 eV": 0.48, "0 to 0.3 eV": 0.56, "0 to 1.5 eV": 0.54}, "shares_at_the_fermi_level_percent": {"In 5p": 34, "Gd 5d": 30, "Pt 5d": 10, "Pd 4d": 8, "In 5s": 2, "Gd 4f": 1, "the rest": 15}, "states_at_the_fermi_level_per_eV_per_atom_of_its_element": {"Gd 5d": 0.63, "Gd 4f": 0.03, "Pd 4d": 0.17, "Pt 5d": 0.2, "In 5s": 0.051, "In 5p": 0.71}}, "structure": {"cell": {"a": 4.577, "c": 9.035}, "sites": [["Gd", "2b", "1/3", "2/3", 0], ["Pd", "2b", "1/3", "2/3", 0.3356], ["Pt", "2b", "1/3", "2/3", 0.6611], ["In", "2a", 0, 0, 0.2457]], "relaxed_in": "r²SCAN", "starting_structure": "a calculated one from the Open Quantum Materials Database"}, "ground_state": {"method": "r²SCAN", "program": "our DFT code", "energy_above_hull_meV_per_atom": 0, "magnetic_order": "ferromagnetic", "kind_of_order_is_decided_in_this_method": false}, "notes_on_the_results": {"notes": ["Within 1.5 eV of the Fermi level the density of states, per eV and atom and averaged over about 0.1 eV, is highest (0.74) at +1.45 eV. Within 1.5 eV of the Fermi level it is lowest (0.38) at +0.60 eV.", "The remaining notes are on the crystal's structure and ground state.", "The magnetic order is undecided, since the lowest states are too close to rank with confidence."]}, "run_times": {"this_property": ["Our DFT code, r²SCAN single point with density of states (8 atoms, 324 k-points, 2,312-point k-mesh for the density of states, spin-polarised): 2.2 min on 16 vCPUs (Intel Xeon)."]}}